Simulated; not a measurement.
{"formula": "K3IF8", "space_group": "I4/mmm", "property": "refractive index and optical absorption", "method": {"name": "r²SCAN by independent particles, moved to HSE06's gap, without excitons, local fields, phonons or spin–orbit coupling", "program": "dft", "known_error": "In our tests on 54 crystals with direct gaps over 1.2 eV, it missed the refractive index measured below the gap by 3% on average, while Abbe numbers were about a quarter too high, and absorption near the edge was often only half the measured."}, "notes": ["The onsets rest on HSE06's gap, which is too narrow in such halides, and leave out excitons, which lower a real edge and so take back part of that error. In our tests on five, that gap lay from 1.5 eV under the measured edge of absorption to 0.3 above it.", "Coordinates of k are in the reciprocal axes of the conventional cell.", "The remaining notes are on the crystal's structure and ground state.", "The gap of a halide in r²SCAN is typically 25 to 35% too narrow, by our tests.", "With spin–orbit coupling a gap in r²SCAN is usually too narrow, so it needn't be nearer the real one than the gap without."], "caution": "Some of these results are doubtful; see the notes after them.", "values": {"refractive_index_at_long_wavelengths": 1.61, "electronic_permittivity": 2.6, "refractive_index_at_589_nm": 1.64, "refractive_index_at_589_nm_by_polarisation": {"across c": 1.64, "along c": 1.65}, "birefringence_at_long_wavelengths": 0.001, "birefringence_at_589_nm": 0.001, "abbe_number": 27, "onset_of_direct_absorption_at_1_per_μm_eV": 5.62, "onset_above_band_gap_eV": 0.13, "onset_of_direct_absorption_at_10_per_μm_eV": 5.62, "direct_absorption_at_589_nm_per_μm": 0, "efficiency_of_an_ideal_solar_cell_0.5_μm_thick_by_direct_absorption_percent": 0.0}, "structure": {"cell": {"a": 5.874, "c": 11.545}, "sites": [["K", "2a", 0, 0, 0], ["K", "4d", 0, 0.5, 0.25], ["I", "2b", 0, 0, 0.5], ["F", "16m", 0.2091, 0.2091, 0.3935]], "relaxed_in": "r²SCAN", "starting_structure": "a calculated one from the Open Quantum Materials Database"}, "ground_state": {"method": "r²SCAN", "program": "dft", "energy_above_hull_meV_per_atom": 20, "magnetic_order": "none"}, "notes_on_the_results": {"notes": ["Every transition is moved up by 0.90 eV, which makes the least direct gap 5.62 eV, as in HSE06. The band gap in HSE06 is 5.50 eV, and without phonons nothing is absorbed between the two.", "The transition across r²SCAN's least direct gap, at the zone-boundary point k = (0.5, 0, 0.5), is allowed: its Kane energy 2|p|²/m is 1.72 eV, as a mean over polarisations (2.1 across c and 0.85 along c).", "Up to 13 eV, the mean ε₂, smoothed by 0.1 eV, has 5 peaks, of which the lowest in energy and the most prominent are 9.2 at 5.8 eV, 2.0 at 6.9 eV, 1.8 at 7.4 eV and 11 at 8.8 eV.", "Spin–orbit coupling, which is left out, narrows the least direct gap by 0.55 eV, and may move the onsets by as much.", "The remaining notes are on the crystal's structure and ground state.", "Another structure of this formula, one built by analogy with a form of K₃ReF₈, in space group P6_3mc, lies 18 meV per atom below the crystal."]}, "run_times": {"this_property": ["HSE06 single point with band energies (12 atoms, 32 k-points, bands at 3 k-points): 13 s on 16 vCPUs (Intel Xeon).", "r²SCAN single point with independent-particle optics (12 atoms, 75 k-points, 91 bands, k·p interpolation between the k-points): 29 s on 4 vCPUs (Intel Xeon).", "r²SCAN single point with independent-particle optics (12 atoms, 75 k-points, 1 k-point for the optics, 26 empty bands): 12 s on 4 vCPUs (Intel Xeon).", "Together these used 6.2 vCPU-minutes."]}}